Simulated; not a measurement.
{"formula": "BaZn3V2O8(OH)2", "space_group": "R-3m", "property": "large polarons", "method": {"name": "r²SCAN, by Fröhlich's model and Feynman's solution of it, from the band masses, the Born charges and the vibrations at Γ", "program": "dft", "known_error": "In our tests on six simple semiconductors and halides, the electrons' coupling lay within 20% of the value that follows from measurements in five (listed by Devreese, arXiv:cond-mat/0004497) and was half of it in CuCl (whose measured phonon we took from memory), and holes, edges of d or f bands and compounds of Pb, Bi or Po weren't tested."}, "notes": ["The remaining notes are on the crystal's structure and ground state.", "In our tests on thirteen oxides of pentavalent V, the gap in r²SCAN was from 13% narrower than the measured one to 30% wider, and more often wider."], "values": {"electron_frohlich_coupling": null, "electron_polaron_binding_meV": null, "electron_polaron_mass_m_e": null, "hole_frohlich_coupling": null, "hole_polaron_binding_meV": null, "hole_polaron_mass_m_e": null, "mean_longitudinal_polar_phonon_meV": null}, "structure": {"cell": {"a": 5.941, "c": 20.941}, "sites": [["Ba", "3a", 0, 0, 0], ["Zn", "9d", 0.5, 0, 0.5], ["V", "6c", 0, 0, 0.4121], ["O", "6c", 0, 0, 0.2102], ["O", "6c", 0, 0, 0.3326], ["O", "18h", 0.1607, 0.8393, 0.562], ["H", "6c", 0, 0, 0.2577]], "relaxed_in": "r²SCAN", "starting_structure": "a measured one from the Crystallography Open Database"}, "ground_state": {"method": "r²SCAN", "program": "dft", "energy_above_hull_meV_per_atom": 0, "magnetic_order": "none"}, "notes_on_the_results": {"notes": ["A vibration at Γ is too near zero to tell whether the crystal would distort. It lies at 21i cm⁻¹, and its kinetic energy is 51% Ba, 29% O and 16% Zn. The model can't be solved with that vibration. ε∞, which doesn't depend on the vibrations, is 3.79."]}, "run_times": {"this_property": ["r²SCAN DFPT Γ-point phonons, permittivity and Born charges with their ground state (18 atoms, 50 k-points, further k-points of its own for the field's response): 32 s on 16 vCPUs (AMD EPYC).", "r²SCAN single point with band energies, 2 runs (18 atoms, 50 k-points): 5 s (bands at 98 k-points) and 7 s (bands at 56 k-points) on 16 vCPUs.", "Together these used 12 vCPU-minutes."]}}